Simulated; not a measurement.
{"formula": "Mg14NiMnO16", "space_group": "P4/mmm", "property": "band gap", "method": {"name": "HSE06, without phonons or spin–orbit coupling", "program": "dft", "known_error": "In our tests on 44 magnetic insulators of 3d metals, HSE06 missed the measured gap, mostly an edge of absorption, by 0.7 eV on average, and was usually too wide."}, "notes": ["Excitations within a partly filled d shell can absorb light far below this gap.", "The remaining notes are on the crystal's structure and ground state.", "r²SCAN+U can choose the wrong magnetic order, or give one to a crystal that really has none."], "caution": "The crystal's structure or ground state is in some doubt; see the notes after the results.", "values": {"band_gap_eV": 3.94, "gap_type": null, "least_direct_gap_eV": null, "sizes_of_the_largest_moments_within_atomic_spheres_μB": {"Mn": 4.15, "Ni": 1.69}}, "structure": {"cell": {"a": 8.443, "c": 4.223}, "sites": [["Mg", "2e", 0, 0.5, 0.5], ["Mg", "4k", 0.2483, 0.2483, 0.5], ["Mg", "4l", 0.2487, 0, 0], ["Mg", "4n", 0.2476, 0.5, 0], ["Ni", "1b", 0, 0, 0.5], ["Mn", "1d", 0.5, 0.5, 0.5], ["O", "1a", 0, 0, 0], ["O", "1c", 0.5, 0.5, 0], ["O", "2f", 0, 0.5, 0], ["O", "4j", 0.2499, 0.2499, 0], ["O", "4m", 0.2499, 0, 0.5], ["O", "4o", 0.2423, 0.5, 0.5]], "relaxed_in": "r²SCAN+U (U = 2.4 eV on Ni and 1.7 eV on Mn)", "starting_structure": "a calculated one from the Materials Project"}, "ground_state": {"method": "r²SCAN+U", "program": "dft", "energy_above_hull_meV_per_atom": 9, "band_gap_eV": 2.68, "magnetic_order": "antiferromagnetic"}, "notes_on_the_results": {"notes": ["Whether the gap is direct is left open, since the calculated cell, of 64 atoms, is nearly 32 copies of a smaller one, whose bands it folds together.", "The remaining notes are on the crystal's structure and ground state.", "The lowest calculated mixture of competing phases rests on the fitted energy of Ni, with which that metal's compounds are usually off by 0.1 eV for each of its atoms, and seldom by over 0.3. Alloys and other metal-rich compounds of Ni are left out in r²SCAN+U, and one of them might lower the mixture."]}, "run_times": {"this_property": ["HSE06 single point with band energies (64 atoms, 8 k-points, bands at 5 k-points, spin-polarised): 99 s on 32 vCPUs (AMD EPYC)."]}}